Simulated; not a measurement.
{"material": "amorphous SiO₂/largely crystalline HfO₂ with an oxide layer of 50% Be and 50% Tm", "family": "dipole layers between amorphous silica and largely crystalline hafnia", "design": {"dopant": "Be", "codopant": "Tm", "share": 50}, "added_cations_1e14_per_cm2": {"Be": 3.63, "Tm": 3.63}, "method": "Learned potentials made this structure. NEP89 quenched the two films, and PET-MAD relaxed them, and then, with every mass set to 25 u, melted the middle of the stack at 5000 K, held it at 3200 K for 4.5 ps, cooled it to 1400 K in 9 ps and then to 100 K, and relaxed it. r²SCAN in our DFT code at 500 eV (PAW, Γ point, dipole correction) then relaxed it for up to 12 steps, towards 0.12 eV/Å. Atoms tagged 0 stayed where the potentials put them, and those tagged 2 moved as one body. The undoped stacks' and crystalline oxides' values were calculated beforehand in our DFT code, with the same PAW files. A threshold shift is the vacuum step of a blank, which is the same stack with a layer of HfO₂, less this stack's. The learned potential is poor for open 4f shells, so it melted Lu in place of Tm, and only the DFT relaxation tells the two apart. There Tm is trivalent, with its 4f electrons held in the core, so their levels are left out of the gap.", "check_against_measurements": "This method missed its check: for six elements, differences between mean shifts were 0.32 V off, where 0.25 was allowed and predicting no change gives 0.44. That supports a large change's direction, and not its size. The other quantities are unchecked. No measured shift was compared for Be. No measured shift was compared for Tm.", "limits": "There is no silicon channel, gate metal or fixed charge, and the layer was put at the interface by hand. The potentials have no explicit long-range electrostatics. PET-MAD's energies favour large dipoles more than r²SCAN's do, so it probably exaggerates differences between layers. The slab's free faces can set its gap. The melt's height is fixed by an assumed volume for each oxide, which the added thickness mostly repeats.", "note": "This is one small glass. Its step scatters from glass to glass by 0.6 to 1.2 V, depending on the layer, so only the mean of many is a prediction. A state's shares are as our DFT code divides it among the atoms, and another division would give other shares.", "caution": "Some of these results are doubtful; see the notes after them.", "zero_of_the_shifts": "The blank only adds HfO₂ to HfO₂, which should shift nothing, yet its vacuum step lies 0.26 ± 0.05 V from that of the stack with no layer, for an unknown cause. So the zero of these shifts is unsure by about that much, and those from the blank were mostly more negative than the measured ones. This layer's mean shift is negative from the blank and positive from the stack with no layer, so the calculation doesn't show which way it moves a threshold.", "threshold_shift_of_all_cells_V": {"mean": -0.06, "standard_error": 0.083, "cells": 127, "mean_from_the_stack_with_no_layer": 0.203}, "r2SCAN": {"vacuum_step_hafnia_less_silica_eV": 0.308, "slab_gap_eV": 3.617, "highest_filled_state_shares": {"Si": 0.0, "O": 0.96, "Hf": 0.04, "Be": 0.0, "Tm": 0.0}, "lowest_empty_state_shares": {"Si": 0.05, "O": 0.5, "Hf": 0.38, "Be": 0.02, "Tm": 0.05}, "threshold_shift_V": -1.909, "largest_force_left_eV_per_angstrom": 0.181, "dopants": {"Be": {"effective_coordination_number": 3.57, "oxygen_bond_angstrom": 1.617, "share_of_its_oxygens_on_Si": 0.21, "share_of_its_oxygens_on_Hf": 0.79}, "Tm": {"effective_coordination_number": 5.46, "oxygen_bond_angstrom": 2.238, "share_of_its_oxygens_on_Si": 0.47, "share_of_its_oxygens_on_Hf": 0.53}}, "Si_O_Si_bridges": 41, "oxygens_on_one_Si": 12, "O_O_bonds": 0}, "structure_from_the_learned_potentials": {"cell_angstrom": [10.5, 10.5, 28.0], "elements": "Si Si Si Si O Si O O O O O O O O Si O Si O O O O Si Si O Si O Si Si O Si O Si O O Si O O Si Si O Si O O O Si O Si O O O O O O O O Si O O O Si O O O O O O Si O O O Si O O O O Hf Hf Hf O O Hf O Hf O Hf O O Hf O O Hf Hf O O Hf Hf O O Hf Hf O O O O Hf O O Hf O Hf O O Hf O O O O O O O Hf O O O O Hf Hf O O O O O Hf Hf O O O O O O O O Hf Hf O Be O Tm Tm O O O Be O O O O O Be Be Tm Tm", "tags": "101101010100101010011001100100000010100100011100110111110010110101011110122222222111122111122121111111221112212121212212111211212211122212122222111111111111111111", "positions_angstrom": [[5.136, 10.151, 11.669], [0.029, 0.477, 6.103], [5.921, 2.542, 11.829], [1.429, 0.946, 9.785], [0.359, 4.674, 5.464], [9.967, 3.274, 10.675], [9.82, 3.483, 7.486], [9.164, 10.264, 12.552], [0.684, 6.24, 7.674], [6.712, 9.517, 11.79], [0.181, 1.954, 5.452], [3.672, 9.9, 7.755], [0.304, 7.237, 9.967], [10.15, 7.222, 5.475], [4.635, 3.868, 9.39], [7.643, 7.976, 5.553], [10.372, 6.009, 9.039], [6.54, 6.491, 7.351], [8.519, 3.264, 5.183], [4.767, 10.184, 10.1], [1.334, 8.484, 12.058], [5.299, 6.483, 8.363], [2.772, 0.63, 7.154], [7.799, 4.439, 13.986], [8.421, 9.614, 11.323], [7.267, 3.893, 7.405], [9.726, 9.904, 8.624], [2.081, 4.696, 10.983], [4.418, 3.445, 7.855], [9.18, 8.419, 5.98], [9.658, 9.838, 5.304], [4.358, 3.107, 6.284], [4.987, 6.878, 5.272], [2.139, 1.494, 8.382], [6.146, 4.376, 13.999], [1.559, 10.446, 6.312], [5.122, 1.156, 12.241], [0.732, 6.16, 6.044], [6.57, 6.749, 5.763], [5.212, 7.984, 8.93], [3.713, 6.039, 5.935], [9.44, 8.628, 7.599], [3.912, 6.239, 7.539], [5.495, 2.818, 10.261], [4.07, 9.109, 9.117], [2.43, 6.282, 11.237], [8.556, 4.02, 8.36], [9.779, 0.637, 7.548], [7.438, 2.326, 12.249], [5.729, 6.979, 11.666], [2.232, 6.563, 5.542], [0.292, 2.053, 10.112], [5.422, 5.296, 9.438], [9.201, 2.406, 14.538], [8.589, 3.359, 9.824], [7.034, 7.73, 12.07], [7.074, 5.351, 5.112], [8.817, 5.601, 8.683], [5.41, 3.89, 12.606], [9.993, 3.36, 5.875], [0.468, 4.689, 10.124], [2.254, 0.745, 11.127], [3.708, 4.437, 5.587], [0.654, 10.024, 9.39], [3.584, 1.677, 6.195], [1.969, 3.906, 12.324], [7.146, 3.866, 5.781], [3.115, 4.075, 9.941], [2.763, 8.383, 9.743], [8.61, 10.126, 9.792], [1.673, 7.714, 10.731], [5.812, 2.971, 5.55], [0.577, 0.177, 19.202], [0.628, 6.648, 22.835], [7.632, 6.648, 22.828], [4.131, 0.029, 21.357], [5.88, 2.694, 22.458], [7.631, 0.031, 21.359], [5.881, 4.164, 21.065], [9.383, 6.693, 20.872], [9.38, 2.693, 22.464], [0.304, 8.133, 15.987], [1.066, 6.271, 15.772], [5.207, 0.824, 16.75], [0.712, 9.379, 17.486], [5.882, 6.692, 20.872], [9.381, 4.165, 21.074], [4.492, 2.606, 16.311], [2.366, 5.584, 17.144], [4.035, 5.717, 19.14], [6.556, 7.598, 15.296], [7.631, 5.279, 21.355], [7.627, 3.841, 22.885], [0.509, 7.926, 18.824], [0.631, 5.281, 21.36], [7.53, 9.624, 17.622], [8.456, 8.114, 18.25], [5.746, 8.401, 17.619], [8.892, 4.154, 15.824], [2.189, 1.655, 18.827], [0.574, 2.71, 18.716], [7.648, 5.466, 19.167], [2.377, 1.445, 20.875], [2.38, 9.417, 21.074], [9.443, 1.595, 18.638], [9.784, 5.677, 16.904], [2.125, 0.46, 17.104], [0.629, 0.031, 21.36], [5.882, 1.442, 20.875], [6.018, 6.075, 18.218], [2.377, 6.696, 20.877], [5.496, 5.821, 14.294], [4.131, 5.28, 21.356], [2.868, 2.224, 15.181], [4.132, 6.646, 22.83], [2.433, 7.089, 14.516], [9.38, 9.416, 21.069], [4.132, 3.839, 22.883], [3.845, 0.084, 19.145], [5.882, 9.414, 21.068], [4.119, 9.784, 17.412], [4.706, 8.114, 15.007], [7.772, 0.389, 19.125], [0.63, 1.399, 22.835], [0.683, 5.485, 19.299], [9.445, 6.466, 18.739], [2.38, 2.693, 22.46], [7.579, 9.412, 15.6], [7.629, 9.09, 22.885], [0.628, 9.091, 22.886], [2.678, 8.325, 17.53], [3.346, 3.065, 18.008], [2.201, 6.748, 18.831], [2.379, 7.944, 22.462], [4.131, 9.088, 22.884], [0.631, 3.842, 22.888], [7.502, 7.574, 13.578], [7.631, 1.399, 22.834], [0.27, 4.584, 14.933], [4.13, 1.397, 22.829], [2.381, 4.166, 21.071], [9.38, 1.444, 20.878], [5.881, 7.942, 22.458], [9.38, 7.943, 22.458], [9.817, 3.377, 12.245], [3.18, 8.357, 15.117], [2.914, 9.855, 15.068], [9.245, 0.251, 14.669], [4.115, 6.929, 13.06], [0.881, 0.721, 14.373], [8.385, 7.961, 11.191], [8.66, 2.906, 17.298], [8.476, 3.071, 13.152], [9.521, 0.131, 17.039], [5.875, 3.202, 15.063], [7.12, 6.15, 16.537], [5.089, 4.585, 17.242], [4.151, 9.173, 12.484], [2.206, 0.734, 15.46], [3.652, 4.637, 17.918], [2.183, 10.128, 12.915], [0.946, 2.89, 13.874]]}, "structure_after_r2SCAN": {"cell_angstrom": [10.5, 10.5, 28.0], "elements": "Si Si Si Si O Si O O O O O O O O Si O Si O O O O Si Si O Si O Si Si O Si O Si O O Si O O Si Si O Si O O O Si O Si O O O O O O O O Si O O O Si O O O O O O Si O O O Si O O O O Hf Hf Hf O O Hf O Hf O Hf O O Hf O O Hf Hf O O Hf Hf O O Hf Hf O O O O Hf O O Hf O Hf O O Hf O O O O O O O Hf O O O O Hf Hf O O O O O Hf Hf O O O O O O O O Hf Hf O Be O Tm Tm O O O Be O O O O O Be Be Tm Tm", "tags": "101101010100101010011001100100000010100100011100110111110010110101011110122222222111122111122121111111221112212121212212111211212211122212122222111111111111111111", "positions_angstrom": [[4.977, 10.246, 11.674], [0.029, 0.477, 6.103], [5.834, 2.603, 11.811], [1.404, 0.985, 9.783], [0.359, 4.674, 5.464], [9.917, 3.309, 10.679], [9.82, 3.483, 7.486], [9.044, 10.188, 12.452], [0.684, 6.24, 7.674], [6.552, 9.584, 11.756], [0.181, 1.954, 5.452], [3.672, 9.9, 7.755], [0.2, 7.295, 9.915], [10.15, 7.222, 5.475], [4.624, 3.88, 9.387], [7.643, 7.976, 5.553], [10.348, 6.02, 9.024], [6.54, 6.491, 7.351], [8.519, 3.264, 5.183], [4.655, 10.196, 10.099], [1.315, 8.549, 11.935], [5.299, 6.483, 8.363], [2.772, 0.63, 7.154], [7.45, 4.588, 13.972], [8.252, 9.566, 11.244], [7.267, 3.893, 7.405], [9.726, 9.904, 8.624], [2.03, 4.718, 10.941], [4.418, 3.445, 7.855], [9.18, 8.419, 5.98], [9.658, 9.838, 5.304], [4.358, 3.107, 6.284], [4.987, 6.878, 5.272], [2.139, 1.494, 8.382], [5.79, 4.547, 13.919], [1.559, 10.446, 6.312], [5.013, 1.249, 12.22], [0.732, 6.16, 6.044], [6.57, 6.749, 5.763], [5.212, 7.998, 8.901], [3.713, 6.039, 5.935], [9.44, 8.628, 7.599], [3.912, 6.239, 7.539], [5.496, 2.811, 10.213], [4.048, 9.093, 9.103], [2.308, 6.314, 11.161], [8.556, 4.02, 8.36], [9.779, 0.637, 7.548], [7.329, 2.385, 12.3], [5.361, 7.168, 11.643], [2.232, 6.563, 5.542], [0.27, 2.096, 10.135], [5.424, 5.301, 9.439], [9.041, 2.669, 14.555], [8.554, 3.34, 9.806], [6.752, 7.774, 12.008], [7.074, 5.351, 5.112], [8.817, 5.601, 8.683], [5.251, 3.966, 12.486], [9.993, 3.36, 5.875], [0.438, 4.708, 10.08], [2.236, 0.781, 11.109], [3.708, 4.437, 5.587], [0.638, 10.054, 9.399], [3.584, 1.677, 6.195], [1.847, 3.97, 12.293], [7.146, 3.866, 5.781], [3.105, 4.097, 9.941], [2.72, 8.334, 9.628], [8.554, 10.094, 9.736], [1.601, 7.752, 10.625], [5.812, 2.971, 5.55], [-0.28, 0.72, 18.999], [-0.298, 7.194, 22.604], [6.705, 7.193, 22.597], [3.204, 0.575, 21.126], [4.954, 3.239, 22.227], [6.704, 0.577, 21.128], [4.954, 4.71, 20.834], [8.456, 7.238, 20.641], [8.453, 3.239, 22.233], [-0.469, 8.985, 15.57], [0.366, 6.831, 15.532], [4.73, 1.153, 16.837], [-0.111, 9.921, 17.343], [4.955, 7.237, 20.641], [8.455, 4.71, 20.843], [4.052, 3.016, 16.38], [1.559, 6.043, 16.909], [3.131, 6.186, 18.932], [6.129, 7.871, 15.108], [6.705, 5.824, 21.124], [6.7, 4.387, 22.654], [-0.386, 8.357, 18.484], [-0.296, 5.826, 21.129], [6.602, 10.198, 17.381], [7.59, 8.731, 18.115], [4.87, 8.888, 17.651], [8.581, 4.388, 15.692], [1.367, 2.183, 18.584], [-0.246, 3.178, 18.142], [6.748, 5.987, 19.021], [1.451, 1.99, 20.644], [1.453, 9.963, 20.843], [8.581, 2.089, 18.435], [9.079, 6.26, 16.539], [1.35, 0.895, 16.917], [-0.298, 0.577, 21.13], [4.956, 1.987, 20.644], [5.112, 6.672, 18.144], [1.45, 7.241, 20.646], [5.132, 5.997, 14.115], [3.204, 5.825, 21.125], [2.505, 2.542, 15.197], [3.206, 7.192, 22.6], [1.86, 7.633, 14.41], [8.453, 9.961, 20.838], [3.205, 4.384, 22.652], [2.921, 0.641, 18.977], [4.955, 9.959, 20.837], [3.336, 10.223, 17.324], [4.225, 8.201, 14.946], [6.907, 0.923, 18.895], [-0.297, 1.944, 22.604], [-0.293, 5.972, 19.046], [8.462, 6.987, 18.421], [1.454, 3.239, 22.23], [6.934, 9.727, 15.388], [6.702, 9.635, 22.654], [-0.299, 9.637, 22.655], [1.864, 8.746, 17.356], [2.646, 3.535, 17.87], [1.277, 7.163, 18.618], [1.453, 8.489, 22.231], [3.205, 9.634, 22.654], [-0.296, 4.387, 22.657], [7.269, 7.614, 13.503], [6.704, 1.944, 22.603], [-0.048, 5.039, 14.759], [3.203, 1.942, 22.599], [1.454, 4.711, 20.841], [8.453, 1.99, 20.647], [4.954, 8.487, 22.227], [8.453, 8.488, 22.227], [9.667, 3.512, 12.221], [2.774, 8.654, 15.149], [2.682, 10.211, 15.163], [8.952, 0.233, 14.578], [3.682, 7.173, 13.04], [0.629, 0.986, 14.189], [8.092, 7.924, 11.082], [7.762, 3.432, 17.162], [8.323, 3.201, 13.161], [8.709, 0.642, 16.857], [5.378, 3.471, 15.029], [6.452, 6.766, 16.637], [4.327, 5.122, 17.045], [3.964, 9.361, 12.54], [1.781, 1.052, 15.362], [2.87, 5.119, 17.677], [1.936, 10.251, 12.926], [0.718, 3.189, 13.928]]}, "notes_on_the_results": {"known_limit": "Where our DFT code holds a lanthanide's 4f shell in the core, it uses pslibrary's PAW files with an added f projector. That projector was set by agreement with VASP, so a repeat in VASP isn't wholly independent. "}, "run_times": ["melt and quench of 2 cells with the learned potential PET-MAD, 64 runs (162 atoms): 2,083 to 5,245 s each on 4 vCPUs (AMD EPYC, Intel Xeon).", "r²SCAN relaxation in our DFT code, 128 runs (162 atoms): 116 to 1,040 s each on 16 vCPUs (AMD EPYC, Intel Xeon).", "HSE06 single point in our DFT code, 4 runs (162 atoms): 441 to 1,067 s each on 16 vCPUs (AMD EPYC, Intel Xeon)."]}